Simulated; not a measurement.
{"formula": "Ta4Nb3", "space_group": "R-3m", "property": "surface energy and work function", "of": {"face": "(0 0 0 1)", "termination": "Nb, with Ta at 0.96 Å, Ta at 1.95 Å, Nb at 2.88 Å and Ta at 3.80 Å beneath it as cut"}, "method": {"name": "r²SCAN on a slab", "program": "dft", "known_error": "In our r²SCAN tests, work functions were 0.2 eV too low on average and up to 0.7 (37 faces of 16 crystals), and five elements' mean surface energies within 21% of measurement; compounds' are untested."}, "notes": ["The surface stress is rough: in our test on one face of a metal, it went from 0.8 to 1.9 N/m with the mesh and the thickness.", "The cut breaks 42.4 Ta–Nb (2.89 to 3.30 Å), 15.9 Nb–Nb (2.86 Å) and 5.3 Ta–Ta (2.86 Å) bonds per nm², for the two new faces together.", "The slab is bare and stoichiometric. A learned potential (PET-OMat) chose its cut and starting positions, from which r²SCAN relaxed it. A reconstruction may have been missed, and no other thickness was tried.", "The values leave out spin–orbit coupling."], "values": {"surface_energy_J_per_m2": 2.63, "work_function_eV": 3.7, "tensile_surface_stress_averaged_over_directions_N_per_m": 1.5, "outer_atoms_move_out_from_slab_middle_A": {"Nb": -0.33}}, "structure": {"cell": {"a": 4.67, "c": 20.072}, "sites": [["Ta", "6c", 0, 0, 0.2872], ["Ta", "6c", 0, 0, 0.4288], ["Nb", "3a", 0, 0, 0], ["Nb", "6c", 0, 0, 0.1432]], "relaxed_in": "r²SCAN", "starting_structure": "a calculated one from the Alexandria database", "slab": {"atoms": 14, "thickness_A": 13.4, "surface_cell": {"a": 4.67, "b": 4.67, "gamma": 120.0}}}, "ground_state": {"method": "r²SCAN", "program": "dft", "energy_above_hull_meV_per_atom": 11, "magnetic_order": "none"}, "run_times": {"this_property": ["The learned potential PET-OMat, first guess at the structure, which DFT may not use (7 atoms): 8 s on 4 vCPUs (AMD EPYC).", "The learned potential PET-OMat, screening and relaxations of candidate slabs, 3 runs (at most 112 atoms): from 24 s (1 face) to 2.1 min (16 faces) on 16 vCPUs, summing to 3.1 min.", "r²SCAN relaxation in a fixed cell, 4 runs (cell with vacuum): from 17 s (14 atoms, 64 k-points, 6 steps) to 2.4 min (56 atoms, 20 k-points, 7 steps) on 16 vCPUs, summing to 5.2 min.", "r²SCAN single point, 6 runs: from 26 s (14 atoms, 816 k-points) to 4.1 min (28 atoms, 144 k-points, cell with vacuum) on 16 vCPUs, summing to 10 min.", "r²SCAN single point, 2 runs: 47 s (14 atoms, 144 k-points, cell with vacuum) and 87 s (7 atoms, 1,440 k-points) on 4 vCPUs (Intel Xeon).", "Together these used 5.1 vCPU-hours.", "These runs were for 4 cuts of its faces together."]}}